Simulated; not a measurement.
{"formula": "Ba2Ag2Au", "space_group": "C2/m", "property": "plasma frequency and Fermi velocity", "method": {"name": "r²SCAN", "program": "The DFT code and BoltzTraP2 26.3.1", "known_error": "In our tests on 28 metals, its plasma frequencies missed the measured ones by 13% in the median and were mostly too high, most of all in the magnets Fe and FeSn, at 1.7 and 2.6 times the measured."}, "notes": ["BoltzTraP2 interpolated the bands from 4075 irreducible k-points. The sums over the Fermi surface are at 300 K, without spin–orbit coupling. The plasma frequency is Drude's, unscreened. All electrons are taken to have one mean free path λ, which isn't calculated. Correlations that make electrons heavier are left out."], "values": {"plasma_frequency_eV": 2.68, "rms_fermi_velocity_1e5_m_per_s": 3.73, "resistivity_times_mean_free_path_1e-16_ohm_m2": 29.2, "lowest_plasma_frequency_eV": 2.43, "highest_plasma_frequency_eV": 2.99, "resistivity_times_mean_free_path_along_best_axis_1e-16_ohm_m2": 24.8, "resistivity_times_mean_free_path_along_worst_axis_1e-16_ohm_m2": 36.2}, "structure": {"cell": {"a": 12.08, "b": 4.751, "c": 12.661, "beta": 117.89}, "sites": [["Ba", "4i", 0.0856, 0, 0.3866], ["Ba", "4i", 0.3043, 0, 0.8619], ["Ag", "4i", 0.0455, 0, 0.9185], ["Ag", "4i", 0.3809, 0, 0.3883], ["Au", "4i", 0.4215, 0, 0.1822]], "relaxed_in": "r²SCAN", "starting_structure": "a calculated one from the Alexandria database"}, "ground_state": {"method": "r²SCAN", "program": "dft", "energy_above_hull_meV_per_atom": 31, "magnetic_order": "none"}, "notes_on_the_results": {"notes": ["The plasma frequency is 2.99 eV at 11° from c, 2.60 along b and 2.43 at 11° from the normal to the bc plane, with a root mean square of 2.68. On their own k-mesh, these sums have 0.64 states per eV and atom at the Fermi level.", "The resistivity times λ is 24.8 × 10⁻¹⁶ Ω m² at 9° from c, 28.7 along b and 36.2 at 9° from the normal to the bc plane, with a harmonic mean of 29.2."]}, "run_times": {"this_property": ["r²SCAN single point with band energies, 13 runs (10 atoms, 144 k-points): from 14 s (bands at 69 k-points) to 61 s (bands at 1,019 k-points) on 16 vCPUs (AMD EPYC), summing to 8.4 min.", "BoltzTraP2, band interpolation and Boltzmann transport, 4 runs (10 atoms, 5 bands): from 5 s (69 irreducible k-points) to 17 s (1,543 irreducible k-points) on 4 vCPUs (AMD EPYC), summing to 35 s.", "BoltzTraP2, band interpolation and Boltzmann transport (10 atoms, 5 bands, 4,075 irreducible k-points): 40 s on 32 vCPUs (AMD EPYC).", "Together these used 2.6 vCPU-hours."]}}